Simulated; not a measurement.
{"formula": "AlGeS", "space_group": "R-3m", "property": "effective masses", "method": {"name": "r²SCAN+rVV10 without spin–orbit coupling or phonons, as the bare bands' conductivity masses, averaged over each edge's carriers at 300 K", "program": "The DFT code and BoltzTraP2 26.3.1", "known_error": "In our tests against HSE06 with spin–orbit coupling, r²SCAN's mean masses were 8% off for the electrons of 12 semiconductors and 13% off for the holes of nine, which were mostly too light."}, "notes": ["A carrier's mass is the harmonic mean over directions.", "The distance to the next band is the least at one k-point, among the states within 0.1 eV of the edge.", "Spin–orbit coupling splits a degenerate valence top, and can make the holes' density-of-states mass lighter.", "Values are capped at 50 mₑ. A heavier mass is only rough, and the interpolation's noise can make it far too light.", "Coordinates of k are in the reciprocal axes of the conventional cell."], "caution": "The crystal's structure or ground state is in some doubt; see the notes after the results.", "values": {"electron_mass_mₑ": 0.56, "electron_masses_by_direction_mₑ": {"in the ab plane": 0.48, "along c": 0.82}, "electron_density_of_states_mass_mₑ": 1.9, "effective_density_of_conduction_states_at_300_K_per_cm3": 6.4e+19, "conduction_bottom_at": "near k = (0.47, 0, 1.48)", "distance_to_the_next_conduction_band_eV": 0.16, "hole_mass_mₑ": 0.39, "hole_masses_by_direction_mₑ": {"in the ab plane": 0.26, "along c": "over 50"}, "hole_density_of_states_mass_mₑ": 1.6, "effective_density_of_valence_states_at_300_K_per_cm3": 4.9e+19, "valence_top_at": "Γ", "distance_to_the_next_valence_band_eV": 0.0}, "structure": {"cell": {"a": 3.754, "c": 32.632}, "sites": [["Al", "6c", 0, 0, 0.2442], ["Ge", "6c", 0, 0, 0.3188], ["S", "6c", 0, 0, 0.1177]], "relaxed_in": "r²SCAN+rVV10", "starting_structure": "a calculated one from the Alexandria database"}, "ground_state": {"method": "r²SCAN+rVV10", "program": "dft", "energy_above_hull_meV_per_atom": 66, "magnetic_order": "none"}, "notes_on_the_results": {"notes": ["Holes, whose edge lies at Γ: 0.26 mₑ in the ab plane and 5900 along c, with a harmonic mean of 0.39. Their density-of-states mass, with all bands and valleys, is 1.57 mₑ. Two bands meet at the edge.", "The remaining notes are on the crystal's structure and ground state.", "At its size, the gap in r²SCAN+rVV10 is typically 20 to 40% too narrow, by our tests, and can be under half the real one."]}, "run_times": {"this_property": ["r²SCAN+rVV10 single point with band energies, 3 runs (6 atoms, 169 k-points): from 6 s (bands at 2 k-points) to 12 s (bands at 176 k-points) on 4 vCPUs (AMD EPYC), summing to 26 s.", "r²SCAN+rVV10 single point with band energies, 4 runs (6 atoms, 169 k-points): from 6 s (bands at 250 k-points) to 9 s (bands at 240 k-points) on 16 vCPUs (AMD EPYC), summing to 30 s.", "BoltzTraP2, band interpolation and Boltzmann transport (6 atoms, 4 bands, 675 irreducible k-points): 30 s on 4 vCPUs (AMD EPYC).", "Together these used 12 vCPU-minutes."]}}